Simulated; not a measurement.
{"formula": "Gd4Te3Se4", "space_group": "C2/m", "property": "electric field gradients and quadrupole couplings", "method": {"name": "r²SCAN+rVV10", "program": "dft", "known_error": "In our tests on 74 crystals, none a known magnet or with a U, 83 quadrupole couplings lay typically 10% from the measured ones, but small ones can be far off, and in four salts with nearly degenerate d orbitals Fe's Mössbauer splittings were mostly 1.6 to 3 times too large."}, "notes": ["The gradients are for atoms at rest. Vzz is the tensor's principal value of largest size. A coupling is the size of eQVzz/h, for the isotope's tabulated quadrupole moment Q (Stone, IAEA, INDC(NDS)-0833, 2021). A site's number counts its element's sites in the structure's order.", "Spin–orbit coupling is left out, which can move the gradients at and beside Gd and Te. In our tests it moved some heavy elements' by next to nothing, and Bi's in Bi₂Se₃ by over half.", "The gradient at Gd is less sure than the known error says: in our tests on three metals, Gd's was 0.4 to 1.6 times the measured one.", "The gradients are those of the magnetic state, whose order, uneven filling of the orbitals or slight distortion can give a site a gradient or an asymmetry that the structure's symmetry forbids. Where it makes a site's atoms differ, the largest is given. An NQR line leaves out the hyperfine field of that order, which would split it.", "The remaining notes are on the crystal's structure and ground state.", "The gap in r²SCAN+rVV10 is typically 20 to 30% too narrow, by our tests.", "r²SCAN+rVV10 can choose the wrong magnetic order, or give one to a crystal that really has none."], "structure": {"cell": {"a": 7.038, "b": 14.023, "c": 7.018, "beta": 105.41}, "sites": [["Gd", "8j", 0.2407, 0.3426, 0.7443], ["Te", "2a", 0, 0, 0], ["Te", "4i", 0.3769, 0, 0.6249], ["Se", "4g", 0, 0.2897, 0], ["Se", "4h", 0, 0.2046, 0.5]], "relaxed_in": "r²SCAN+rVV10", "starting_structure": "a calculated one, made by putting other elements into a structure from the Materials Project or the Crystallography Open Database and relaxing it with the learned potential PET-OMat"}, "values": {"sites": {"Gd": {"Vzz_1e21_V_per_m2": 4.93, "asymmetry": 0.23, "Vzz_axis": "at 78° to its shortest bond (to Se)", "isotope": "155Gd", "quadrupole_coupling_size_MHz": 151, "highest_NQR_line_MHz": 76.3}, "Te1": {"Vzz_1e21_V_per_m2": -5.52, "asymmetry": 0.47}, "Te2": {"Vzz_1e21_V_per_m2": 72.9, "asymmetry": 0.02}, "Se1": {"Vzz_1e21_V_per_m2": -0.6, "asymmetry": 0.29}, "Se2": {"Vzz_1e21_V_per_m2": -2.88, "asymmetry": 0.08}}}, "ground_state": {"method": "r²SCAN+rVV10", "program": "dft", "energy_above_hull_meV_per_atom": 19, "magnetic_order": "antiferromagnetic"}, "run_times": {"this_property": ["r²SCAN+rVV10 single point with electric field gradients (11 atoms, 135 k-points, spin-polarised): 2.4 min on 16 vCPUs (Intel Xeon)."]}}